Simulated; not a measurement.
{"material": "amorphous Al₆₆Ta₂₀Hf₁₄ oxide", "family": "amorphous high-κ oxides", "design": {"base": "Al", "second": "Hf", "second_percent": 14, "third": "Ta", "third_percent": 20, "fourth": null, "fourth_percent": 0, "nitrogen": 0}, "nominal_atomic_percent": {"Al": 23.83, "Hf": 5.05, "O": 63.9, "Ta": 7.22}, "method": "One cell of this glass, which learned potentials quenched from the melt and DFT then relaxed. One cell's values scatter about the glass's. Springs kept the hot anions from pairing. So fast a quench leaves more disorder than a real glass has, and the composition may really crystallise or unmix. VASP then calculated the cells in r²SCAN+rVV10 at one k-point, without spin. A cell counts as relaxed if no force is over 0.15 eV/Å. A learned potential proposes how the ions follow a strain or a field, and directions in which it slides are pinned. That can leave one cell's modulus a fifth too high. The moduli are Voigt's averages, an upper bound. Neighbours are counted within 1.32 times the cation's usual distance to its three nearest anions, and their means are over the cations. The mean bond length averages each kind of bond's median. The formation energy is from the elements' crystals and molecules, whose runs had their own cutoff and k-meshes, with no correction. The electrons' responses are plain r²SCAN's. The spectrum is of independent electrons on a finer mesh, with the empty bands raised by HSE06's shift. Tauc's line is fitted where α is 30,000 to 200,000 per cm, and no gap is given where it ends well below the cells' lowest transitions. The index is at 633 nm, from ε∞ in a finite field, with that spectrum's dispersion.", "check_against_measurements": {"summary": "Against measurements on dense films and bulk glasses of oxides and oxynitrides, this method's mean error, and its root-mean-square error in a change, were: density 1% low and 5% (45 cases); Young's modulus 18% low and 21% (29 cases); index 1% high and 3% (34 cases); dielectric constant κ 3% low and 37% (76 cases); Tauc gap 13% low and 23% (31 cases, and 1 with no value). Over amorphous materials of all sorts, they were 1% high and 2% for 50 bond lengths, and 1% high and 13% for 53 coordination numbers. No formation energy or thermal conductivity was compared.", "properties": {"density": {"bar": "met", "least_change_taken_as_resolved": "12%"}, "Young's modulus": {"bar": "missed, with an error in a change of 21% (23% among films), against a bar of 11% and 64% for predicting no change", "least_change_taken_as_resolved": "26%"}, "refractive index": {"bar": "missed, with an error in a change of 4.1% among films, against a bar of 3.5% and 19% for predicting no change", "least_change_taken_as_resolved": "7%"}, "dielectric constant κ": {"bar": "missed, with an error in a change of 37% (45% among films), against a bar of 15% and 90% for predicting no change", "least_change_taken_as_resolved": "57%"}, "Tauc gap": {"bar": "missed, with an error in a change of 23%, against a bar of 9% and 39% for predicting no change", "least_change_taken_as_resolved": "26%"}, "mean bond length": {"bar": "missed, with an error in a change of 2.7% among films, against a bar of 2% and 22% for predicting no change", "least_change_taken_as_resolved": "4%"}, "mean coordination number": {"bar": "missed, with an error in a change of 13% (15% among films), against a bar of 10% and 69% for predicting no change", "least_change_taken_as_resolved": "17%"}}}, "atoms_in_the_cell": {"Al": 25, "Hf": 5, "O": 65, "Ta": 7}, "density_g_per_cm3": 5.635, "youngs_modulus_gpa": 156.764, "mean_coordination": 5.243, "mean_bond_length_angstrom": 1.902, "formation_energy_ev_per_atom": -3.253, "bulk_modulus_gpa": 114.992, "shear_modulus_gpa": 61.583, "failures": [], "structure_from_the_learned_potential": {"cubic_cell_side_angstrom": 10.468, "positions_angstrom": {"Al": [[8.598, 6.817, 9.425], [1.913, 4.552, 0.282], [5.152, 3.28, 4.4], [10.133, 9.734, 5.549], [9.141, 4.046, 0.539], [0.863, 2.44, 5.491], [5.121, 4.183, 10.274], [1.203, 5.066, 3.617], [1.989, 8.136, 7.489], [5.834, 1.492, 7.02], [7.057, 6.293, 1.884], [6.67, 9.695, 5.147], [0.741, 10.136, 2.346], [7.522, 10.023, 9.388], [2.914, 5.738, 8.387], [9.02, 1.319, 4.004], [9.09, 8.687, 0.861], [8.933, 1.255, 0.835], [7.564, 2.45, 8.809], [5.079, 4.209, 7.373], [8.622, 3.315, 6.33], [7.06, 3.058, 1.966], [8.204, 4.672, 3.944], [0.875, 2.668, 2.365], [6.728, 9.442, 2.047]], "Hf": [[4.086, 8.791, 2.817], [7.335, 6.592, 6.719], [2.714, 2.397, 8.765], [5.523, 7.165, 10.108], [4.5, 10.135, 9.154]], "O": [[8.715, 3.74, 8.192], [4.534, 5.643, 9.182], [0.243, 9.084, 3.728], [8.275, 10.368, 4.821], [3.38, 3.618, 10.417], [7.632, 10.163, 0.698], [6.573, 3.814, 3.536], [9.647, 5.379, 9.984], [10.318, 1.053, 5.391], [5.945, 9.531, 3.584], [2.353, 1.681, 6.028], [3.78, 8.367, 10.11], [8.012, 1.603, 2.415], [1.998, 6.186, 4.679], [0.097, 3.657, 6.574], [1.223, 6.244, 7.798], [1.507, 9.298, 6.201], [1.347, 4.506, 1.903], [2.285, 9.535, 1.706], [8.928, 8.703, 9.483], [10.017, 5.7, 3.662], [5.915, 3.47, 8.775], [5.341, 2.965, 6.119], [9.199, 6.427, 7.756], [8.049, 4.939, 5.749], [8.853, 0.9, 9.366], [2.323, 1.833, 1.886], [5.496, 2.843, 1.069], [4.001, 4.569, 4.395], [1.144, 3.873, 9.249], [3.552, 1.102, 10.155], [9.737, 9.822, 7.319], [4.523, 7.48, 4.299], [6.787, 8.329, 6.198], [3.259, 9.964, 4.258], [1.181, 1.116, 8.64], [10.186, 2.697, 0.965], [4.102, 1.279, 7.734], [5.919, 5.435, 0.807], [3.29, 4.111, 7.64], [4.619, 1.932, 3.409], [8.039, 7.12, 0.633], [3.32, 6.946, 7.082], [8.214, 4.56, 1.962], [1.146, 3.354, 4.032], [9.322, 7.901, 5.451], [7.853, 2.826, 0.131], [8.405, 8.756, 2.537], [6.964, 6.555, 8.738], [0.047, 1.159, 2.931], [5.339, 0.168, 5.942], [8.874, 3.017, 4.544], [6.361, 0.816, 8.752], [4.945, 10.313, 1.482], [5.476, 5.656, 6.453], [0.202, 7.763, 1.261], [2.192, 6.153, 10.103], [1.267, 8.693, 9.139], [5.846, 7.849, 1.655], [7.558, 2.021, 6.976], [7.667, 6.472, 3.547], [6.138, 8.92, 9.3], [3.04, 7.153, 1.993], [10.189, 10.251, 0.781], [3.437, 9.36, 7.641]], "Ta": [[3.782, 6.181, 5.297], [9.444, 7.549, 3.693], [10.346, 4.885, 8.089], [4.134, 1.584, 1.647], [3.223, 0.041, 6.029], [10.446, 10.187, 8.917], [2.027, 7.857, 0.62]]}}, "structure_relaxed_by_dft": {"cubic_cell_side_angstrom": 10.451, "positions_angstrom": {"Al": [[8.575, 6.807, 9.406], [1.914, 4.535, 0.284], [5.135, 3.275, 4.391], [10.103, 9.715, 5.537], [9.125, 4.039, 0.536], [0.867, 2.433, 5.487], [5.117, 4.166, 10.259], [1.216, 5.055, 3.619], [1.986, 8.12, 7.478], [5.825, 1.497, 7.009], [7.037, 6.283, 1.889], [6.658, 9.682, 5.139], [0.756, 10.143, 2.341], [7.512, 10.003, 9.37], [2.91, 5.727, 8.373], [8.999, 1.317, 3.999], [9.07, 8.669, 0.865], [8.92, 1.251, 0.844], [7.558, 2.439, 8.797], [5.078, 4.212, 7.368], [8.612, 3.304, 6.318], [7.044, 3.054, 1.968], [8.203, 4.666, 3.938], [0.87, 2.666, 2.366], [6.708, 9.436, 2.04]], "Hf": [[4.079, 8.773, 2.82], [7.331, 6.591, 6.698], [2.704, 2.39, 8.729], [5.514, 7.145, 10.091], [4.499, 10.116, 9.149]], "O": [[8.708, 3.732, 8.179], [4.533, 5.616, 9.161], [0.247, 9.084, 3.717], [8.262, 10.344, 4.805], [3.378, 3.596, 10.408], [7.629, 10.143, 0.696], [6.56, 3.815, 3.535], [9.627, 5.373, 9.962], [10.306, 1.049, 5.384], [5.926, 9.523, 3.578], [2.355, 1.703, 6.06], [3.771, 8.344, 10.09], [7.986, 1.594, 2.416], [1.981, 6.197, 4.686], [0.101, 3.657, 6.555], [1.227, 6.259, 7.783], [1.496, 9.289, 6.199], [1.353, 4.497, 1.904], [2.285, 9.513, 1.693], [8.917, 8.684, 9.47], [10.002, 5.667, 3.655], [5.909, 3.455, 8.76], [5.33, 2.969, 6.11], [9.186, 6.436, 7.741], [8.055, 4.934, 5.745], [8.84, 0.908, 9.356], [2.297, 1.793, 1.898], [5.493, 2.835, 1.062], [3.986, 4.567, 4.365], [1.15, 3.88, 9.226], [3.525, 1.096, 10.132], [9.695, 9.805, 7.302], [4.521, 7.476, 4.3], [6.768, 8.341, 6.216], [3.234, 9.952, 4.244], [1.17, 1.116, 8.617], [10.177, 2.695, 0.955], [4.109, 1.276, 7.73], [5.902, 5.417, 0.816], [3.286, 4.11, 7.61], [4.604, 1.934, 3.394], [8.006, 7.107, 0.625], [3.33, 6.941, 7.08], [8.201, 4.555, 1.956], [1.159, 3.343, 4.03], [9.313, 7.884, 5.434], [7.839, 2.819, 0.135], [8.378, 8.736, 2.534], [6.947, 6.534, 8.712], [0.022, 1.165, 2.919], [5.328, 0.177, 5.922], [8.86, 3.011, 4.533], [6.354, 0.812, 8.742], [4.944, 10.294, 1.463], [5.479, 5.649, 6.436], [0.187, 7.735, 1.283], [2.195, 6.133, 10.086], [1.267, 8.679, 9.131], [5.833, 7.833, 1.658], [7.549, 2.011, 6.964], [7.66, 6.46, 3.547], [6.135, 8.901, 9.304], [3.044, 7.125, 1.988], [10.179, 10.231, 0.779], [3.432, 9.35, 7.63]], "Ta": [[3.776, 6.172, 5.293], [9.447, 7.531, 3.667], [10.331, 4.89, 8.064], [4.117, 1.581, 1.627], [3.221, 0.046, 6.023], [10.422, 10.166, 8.898], [2.019, 7.84, 0.618]]}}, "run_times": ["melt and quench on the learned potential PET-MAD-S 1.6 (with VASP's single points, to correct its pressure), 6 runs (97 to 102 atoms): 5,103 to 6,794 s each on 4 vCPUs (AMD EPYC).", "r²SCAN+rVV10 relaxation in VASP, 6 runs (97 to 102 atoms): 231 to 452 s each on 16 vCPUs (AMD EPYC, Intel Xeon).", "r²SCAN response to a field in VASP, 4 runs (97 atoms): 616 to 2,005 s each on 16 vCPUs (AMD EPYC, Intel Xeon).", "r²SCAN+rVV10 force constants in VASP, 4 runs (97 atoms): 525 to 729 s each on 16 vCPUs (AMD EPYC, Intel Xeon).", "r²SCAN+rVV10 elastic constants in VASP, 6 runs (97 to 102 atoms): 781 to 1,118 s each on 16 vCPUs (AMD EPYC, Intel Xeon).", "HSE06 levels in VASP, 4 runs (97 atoms): 99 to 174 s each on 16 vCPUs (AMD EPYC, Intel Xeon).", "r²SCAN optical spectrum in VASP, 4 runs (97 atoms): 490 to 691 s each on 16 vCPUs (AMD EPYC)."]}